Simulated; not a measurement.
{"formula": "SrFeF6", "space_group": "R-3m", "property": "phonon spectrum", "method": {"name": "harmonic phonons by finite displacements in r²SCAN+U", "program": "Our DFT code for the forces and phonopy 4.13 for the dynamical matrices, with our own scripts for the force constants, their interpolation and the sums", "known_error": "In our tests of r²SCAN, 11 of 136 crystals with a measured structure had an imaginary mode, and in 7 crystals whose lowest mode was at 20i to 73i cm⁻¹, VASP's lay within 9 cm⁻¹ of it. Those tests had phonopy's usual interpolation, and not this one, which hasn't been tested against measurement. It's least sure for the softest sound waves, which it can make too stiff or too soft, above all in layers, chains or molecules."}, "notes": ["The force constants are from frozen waves at 4 distinct wavevectors, on a superlattice that is at least 9 Å across.", "The electrons are smeared by 0.15 eV, which weakens any anomaly that comes from the Fermi surface.", "The zone's boundary is listed only where a wave doubles the cell.", "r²SCAN can invent an imaginary mode in a magnetic metal: in our test it gave a stable ferromagnet (hcp Co) a large one, in two programs.", "The k-points can move a metal's low modes far: in our tests a denser mesh raised one by half in one metal, and made a large imaginary one real in another.", "A negative frequency is an imaginary one.", "Wavevectors q are in the reciprocal axes of the conventional cell. After ≡ comes the shortest equivalent one.", "The remaining notes are on the crystal's structure and ground state.", "r²SCAN+U can choose the wrong magnetic order, or give one to a crystal that really has none."], "caution": "Some of these results are doubtful; see the notes after them.", "structure": {"cell": {"a": 7.169, "c": 6.764}, "sites": [["Sr", "3a", 0, 0, 0], ["Fe", "3b", 0, 0, 0.5], ["F", "18h", 0.1176, 0.8824, 0.6674]], "relaxed_in": "r²SCAN+U (U = 2.5 eV on Fe)", "starting_structure": "a calculated one, made by putting other elements into a structure from the Materials Project or the Crystallography Open Database and relaxing it with the learned potential PET-OMat"}, "values": {"has_imaginary_modes": true, "most_imaginary_frequency_cm-1": -419, "most_imaginary_at": "q = (0, 1/2, 1) ≡ (1/2, 1/2, 0)", "highest_frequency_cm-1": 619, "optical_frequencies_at_gamma_cm-1": [3, 101, 101, 143, 143, 148, 217, 217, 221, 221, 238, 270, 270, 288, 301, 301, 326, 541, 541, 556, 557], "frequencies_at_zone_boundary_cm-1": {"q = (0, 1/2, 1) ≡ (1/2, 1/2, 0)": [-419, -52, 64, 78, 84, 99, 102, 147, 152, 153, 162, 183, 212, 215, 268, 276, 283, 318, 337, 339, 392, 529, 582, 588], "q = (1/2, 0, 1/2)": [-375, -272, 47, 72, 78, 105, 108, 113, 129, 143, 160, 194, 216, 233, 262, 274, 276, 300, 312, 338, 438, 548, 552, 616], "q = (0, 0, 3/2) ≡ (0, 1, 1/2)": [-71, -71, 98, 98, 103, 108, 121, 133, 133, 191, 203, 203, 250, 250, 300, 301, 301, 357, 357, 362, 367, 535, 535, 581]}, "dispersion_cm-1": {"(ζ, 0, 0)": {"ζ = 0": [0, 0, 0, 3, 101, 101, 143, 143, 148, 217, 217, 221, 221, 238, 270, 270, 288, 301, 301, 326, 541, 541, 556, 557], "ζ = 3/8*": [-221, -116, 44, 54, 82, 91, 107, 138, 141, 167, 169, 211, 227, 241, 269, 281, 286, 304, 310, 335, 441, 528, 571, 587], "ζ = 3/4*": [-329, -211, 79, 81, 90, 112, 112, 137, 143, 147, 160, 191, 212, 224, 263, 281, 300, 310, 313, 344, 349, 548, 585, 598], "ζ = 9/8*": [-331, -225, 87, 90, 92, 106, 107, 131, 143, 148, 158, 201, 214, 216, 260, 277, 296, 311, 315, 336, 350, 563, 580, 604], "ζ = 3/2": [-419, -52, 64, 78, 84, 99, 102, 147, 152, 153, 162, 183, 212, 215, 268, 276, 283, 318, 337, 339, 392, 529, 582, 588]}, "(ζ, ζ, 0)": {"ζ = 0": [0, 0, 0, 3, 101, 101, 143, 143, 148, 217, 217, 221, 221, 238, 270, 270, 288, 301, 301, 326, 541, 541, 556, 557], "ζ = 1/6*": [-176, -38, 12, 66, 68, 75, 117, 139, 143, 171, 177, 222, 232, 244, 260, 279, 292, 296, 309, 333, 470, 531, 566, 583], "ζ = 1/4*": [-279, -79, -46, 68, 91, 98, 112, 131, 142, 162, 171, 211, 226, 236, 257, 289, 293, 303, 316, 335, 424, 526, 574, 587], "ζ = 1/3*": [-355, -90, -2, 73, 95, 105, 121, 132, 142, 157, 168, 200, 219, 226, 259, 288, 289, 314, 328, 336, 392, 525, 581, 586], "ζ = 1/2": [-419, -52, 64, 78, 84, 99, 102, 147, 152, 153, 162, 183, 212, 215, 268, 276, 283, 318, 337, 339, 392, 529, 582, 588]}, "(0, 0, ζ)": {"ζ = 0": [0, 0, 0, 3, 101, 101, 143, 143, 148, 217, 217, 221, 221, 238, 270, 270, 288, 301, 301, 326, 541, 541, 556, 557], "ζ = 3/8*": [-244, -244, 41, 57, 57, 99, 107, 107, 112, 155, 155, 231, 231, 233, 275, 279, 279, 295, 295, 328, 443, 564, 564, 610], "ζ = 3/4*": [-348, -348, 73, 73, 79, 86, 105, 105, 147, 147, 163, 219, 220, 220, 244, 282, 282, 304, 304, 333, 355, 579, 579, 618], "ζ = 9/8*": [-210, -210, 74, 89, 89, 108, 127, 127, 154, 162, 162, 201, 214, 214, 281, 287, 287, 319, 319, 334, 355, 565, 565, 598], "ζ = 3/2": [-71, -71, 98, 98, 103, 108, 121, 133, 133, 191, 203, 203, 250, 250, 300, 301, 301, 357, 357, 362, 367, 535, 535, 581]}}, "density_of_states": {"bin_width_cm-1": 40, "percent_of_modes": [1, 8, 13, 12, 6, 10, 8, 12, 6, 2, 1, 0, 0, 5, 5, 2], "percent_imaginary": 8.5}, "mean_frequency_cm-1": null, "zero_point_energy_meV_per_atom": null, "vibrational_entropy_J_per_K_mol_atoms": null, "isochoric_heat_capacity_J_per_K_mol_atoms": null}, "ground_state": {"method": "r²SCAN+U", "program": "our DFT code", "energy_above_hull_meV_per_atom": 11, "magnetic_order": "ferromagnetic", "kind_of_order_is_decided_in_this_method": false}, "notes_on_the_results": {"notes": ["For the interpolation, each force constant is shared among its pair's periodic images, with weights that fall as the seventh power of their distance, and the shares are then adjusted to meet Born and Huang's conditions of rotational invariance and zero stress. That leaves the modes at the superlattice's own wavevectors as they were calculated.", "The imaginary modes weren't calculated again with more k-points, although too few can make one where the bands are steep.", "There are imaginary modes at 3 of the 4 wavevectors that were calculated. The lowest calculated mode is 419i cm⁻¹ at q = (0, 1/2, 1) ≡ (1/2, 1/2, 0). It has 100% of its kinetic energy on F. F moves furthest. So the crystal, as calculated, would distort at 0 K.", "The sums over the modes don't count as values, since they need every mode to be real. With every imaginary mode, which is 8.5% of all, taken as a real one of the same size, the sums over the zone give a mean frequency of 252 cm⁻¹, a zero-point energy of 46.8 meV per atom, and at 298 K an entropy of 26.9 and a heat capacity of 21.5 J/(K·mol of atoms).", "It's calculated as a metal, without LO–TO splitting, so if the real crystal has a gap, the top of each band of modes may be too low.", "The forces are those of its calculated ferromagnetic order at 0 K.", "The dispersion's lines are in the reciprocal axes of the conventional cell, and run from Γ up to the wave that doubles the primitive cell. A point with * is interpolated, which is least sure for the lowest branches, and can make a real mode imaginary, or an imaginary one real. On a superlattice under 10 Å across, a low mode with * can be off by half or more, as one was in our test of HfVGe.", "The remaining notes are on the crystal's structure and ground state.", "The crystal lies 11 meV per atom above another structure of this formula, one built by analogy in space group P-1.", "The magnetic order is undecided, since the lowest states are too close to rank with confidence.", "The Fe ions lie on a symmetry axis and, by a rough count from the net moment, may have their d level partly filled. Uniform strains that split it led to no clearly lower state, but no run started from a Jahn–Teller distortion that alternates from ion to ion. So r²SCAN+U could have missed a gap that needs such a distortion, or an order of the orbitals or charges.", "The crystal comes out as a metal with its U, which suits insulators: a U favours moments, and an order of charges or orbitals that would open a gap can be missed."]}, "run_times": {"this_property": ["Our DFT code, r²SCAN+U single point, 28 runs (spin-polarised): from 15 s (8 atoms, 1,024 k-points) to 1.8 min (16 atoms, 512 k-points) on 16 vCPUs, summing to 34 min.", "phonopy, phonon spectrum and thermal properties from given force constants (8 atoms): 2 s on 4 vCPUs (AMD EPYC).", "phonopy, phonon spectrum and thermal properties from given force constants (8 atoms): 1 s on 1 vCPU (Intel Xeon).", "phonopy, phonon density of states from given force constants (8 atoms): 1 s on 1 vCPU (Intel Xeon).", "phonopy, phonon dispersion from given force constants (8 atoms): 1 s on 1 vCPU (Intel Xeon).", "Together these used 9.1 vCPU-hours."]}}